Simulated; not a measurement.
{"formula": "KSnS3", "space_group": "P-1", "property": "spin–orbit splittings at the band edges", "method": {"name": "r²SCAN with spin–orbit coupling", "program": "dft", "known_error": "In our tests on 11 semiconductors with no atom heavier than tellurium, r²SCAN's split-off energies were typically 5% under the measured ones (in Carrier and Wei, arXiv:cond-mat/0403409), while its gaps are usually too narrow, and its spin splittings have had only one test against measurement (Sakano et al., arXiv:1205.3005)."}, "notes": ["The bands, and so the gap, were made self-consistent with spin–orbit coupling, with no atom moved.", "The crystal has an inversion, which with time reversal keeps every level twofold, so no band's spins are split.", "Coordinates of k are in the reciprocal axes of the conventional cell.", "The remaining notes are on the crystal's structure and ground state.", "The gap in r²SCAN+rVV10 is typically 20 to 30% too narrow, by our tests."], "structure": {"cell": {"a": 6.615, "b": 6.269, "c": 7.836, "alpha": 91.68, "beta": 117.06, "gamma": 111.08}, "sites": [["K", "2i", 0.2453, 0.1768, 0.3622], ["Sn", "2i", 0.2261, 0.5326, 0.9228], ["S", "2i", 0.1683, 0.6396, 0.6025], ["S", "2i", 0.248, 0.6817, 0.2245], ["S", "2i", 0.3132, 0.1886, 0.9467]], "relaxed_in": "r²SCAN+rVV10", "starting_structure": "a calculated one, made by putting other elements into a structure from the Materials Project or the Crystallography Open Database and relaxing it with the learned potential PET-OMat"}, "values": {"r²SCAN_gap_without_the_coupling_eV": 1.62, "r²SCAN_gap_with_the_coupling_eV": 1.62, "valence_top_at": "zone-boundary point k = (0.5, −0.5, 0)", "conduction_bottom_at": "zone-boundary point k = (0, 0.5, 0)", "valence_spin_splitting_meV": 0, "valence_spin_splitting_coefficient_α_eV_Å": 0, "conduction_spin_splitting_meV": 0, "conduction_spin_splitting_coefficient_α_eV_Å": 0}, "ground_state": {"method": "r²SCAN+rVV10", "program": "dft", "energy_above_hull_meV_per_atom": 22, "magnetic_order": "none"}, "notes_on_the_results": {"notes": ["Without the coupling, neither edge is a threefold level that lies clear of the other bands, so no split-off energy is given."]}, "run_times": {"this_property": ["r²SCAN single point (10 atoms, 48 k-points): 18 s on 4 vCPUs (Intel Xeon).", "r²SCAN single point (10 atoms, 168 k-points): 8 s on 16 vCPUs (Intel Xeon).", "r²SCAN single point with band energies, 2 runs (10 atoms, 48 k-points): 5 s (bands at 156 k-points) and 11 s (bands at 74 k-points) on 16 vCPUs.", "r²SCAN single point with band energies (10 atoms, 48 k-points, bands at 30 k-points): 19 s on 4 vCPUs (Intel Xeon).", "r²SCAN+SOC single point with band energies (10 atoms, 48 k-points, with a search for the band edges over many further k-points): 7 s on 16 vCPUs (AMD EPYC).", "Together these used 11 vCPU-minutes."]}}